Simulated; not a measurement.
{"formula": "C8H8Br2F2", "space_group": "P2_1/c", "property": "refractive index and optical absorption", "method": {"name": "r²SCAN+rVV10 by independent particles, moved to HSE06's gap, without excitons, local fields, phonons or spin–orbit coupling", "program": "dft", "known_error": "In our tests on three crystals of molecules or rare-gas atoms the refractive index was 6 to 9% too high, partly because their relaxed cells are denser than the measured ones."}, "notes": ["The onsets rest on HSE06's gap, which is too narrow in such crystals, and leave out excitons, which lower a real edge and so take back much of that error, or reverse it. In our two tests, that gap lay 0.3 and 0.4 eV above the measured edge of absorption.", "The remaining notes are on the crystal's structure and ground state.", "In a crystal of molecules, the gap in r²SCAN+rVV10 was typically 35 to 45% narrower than by G₀W₀ in our tests."], "values": {"refractive_index_at_long_wavelengths": 1.68, "electronic_permittivity": 2.82, "refractive_index_at_589_nm": 1.7, "refractive_index_at_589_nm_by_polarisation": {"perpendicular to the ab plane": 1.65, "along a": 1.71, "along b": 1.72}, "birefringence_at_long_wavelengths": 0.066, "birefringence_at_589_nm": 0.072, "abbe_number": 54, "onset_of_direct_absorption_at_1_per_μm_eV": 6.41, "onset_above_band_gap_eV": 0.27, "onset_of_direct_absorption_at_10_per_μm_eV": 6.89, "direct_absorption_at_589_nm_per_μm": 0, "efficiency_of_an_ideal_solar_cell_0.5_μm_thick_by_direct_absorption_percent": 0.0}, "structure": {"cell": {"a": 6.103, "b": 6.289, "c": 11.881, "beta": 109.32}, "sites": [["C", "4e", 0.0881, 0.0297, 0.3977], ["C", "4e", 0.1032, 0.1343, 0.608], ["C", "4e", 0.1542, 0.5603, 0.1815], ["C", "4e", 0.1947, 0.1687, 0.5058], ["H", "4e", 0.0983, 0.2241, 0.159], ["H", "4e", 0.1673, 0.1648, 0.9785], ["H", "4e", 0.2045, 0.5167, 0.8499], ["H", "4e", 0.3828, 0.1435, 0.538], ["Br", "4e", 0.3481, 0.7184, 0.6534], ["F", "4e", 0.1996, 0.5376, 0.302]], "relaxed_in": "r²SCAN+rVV10", "starting_structure": "a measured one from the Crystallography Open Database"}, "ground_state": {"method": "r²SCAN+rVV10", "program": "dft", "energy_above_hull_meV_per_atom": 263, "magnetic_order": "none"}, "notes_on_the_results": {"notes": ["Every transition is moved up by 1.11 eV, which makes the least direct gap 6.15 eV, as in HSE06. That is also its band gap.", "The transition across r²SCAN+rVV10's least direct gap, at Γ, is forbidden or nearly so: its Kane energy 2|p|²/m is under 0.01 eV. The first transition at that point whose mean Kane energy is 1 eV or more lies 0.61 eV higher.", "Some polarisation reaches 1 per μm at 6.23 eV, and at 6.48 eV all of them do, a spread of 0.25 eV. The first polarisation lies along b and the last along c, 90° apart.", "Up to 13 eV, the mean ε₂, smoothed by 0.1 eV, has peaks of 2.2 at 7.3 eV and 5.7 at 9.9 eV.", "The remaining notes are on the crystal's structure and ground state.", "Its volume ends 7% smaller than in the measured structure from which it began. The calculation leaves out thermal and zero-point expansion."]}, "run_times": {"this_property": ["HSE06 single point with band energies (40 atoms, 12 k-points, bands at 7 k-points): 20 s on 16 vCPUs (AMD EPYC).", "r²SCAN+rVV10 single point with independent-particle optics (40 atoms, 48 k-points, 24-point k-mesh for the optics, 170 bands, k·p interpolation between the k-points): 25 s on 16 vCPUs (AMD EPYC).", "r²SCAN+rVV10 single point with independent-particle optics (40 atoms, 48 k-points, 1 k-point for the optics, 68 empty bands): 17 s on 16 vCPUs (AMD EPYC).", "Together these used 17 vCPU-minutes."]}}